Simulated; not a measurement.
{"formula": "Hf2Ni3Ga5", "space_group": "Cmc2_1", "property": "electric field gradients and quadrupole couplings", "method": {"name": "r²SCAN", "program": "our DFT code", "known_error": "In our tests on 74 crystals, 83 quadrupole couplings of various elements lay typically 10% from the measured ones, and within 25% four times in five, though small ones can be far off."}, "notes": ["The gradients are for atoms at rest. Vzz is the tensor's principal value of largest size. A coupling is the size of eQVzz/h, for the isotope's tabulated quadrupole moment Q (Stone, IAEA, INDC(NDS)-0833, 2021). A site's number counts its element's sites in the structure's order.", "Spin–orbit coupling is left out, which can move the gradients at and beside Hf. In our tests it moved some heavy elements' by next to nothing, and Bi's in Bi₂Se₃ by over half."], "caution": "Some of these results are doubtful; see the notes after them.", "values": {"sites": {"Hf1": {"Vzz_1e21_V_per_m2": -14.6, "asymmetry": 0.44, "isotope": "177Hf", "quadrupole_coupling_size_MHz": 1189, "highest_NQR_line_MHz": 250}, "Hf2": {"Vzz_1e21_V_per_m2": 12.7, "asymmetry": 0.5, "isotope": "177Hf", "quadrupole_coupling_size_MHz": 1032, "highest_NQR_line_MHz": 215}, "Ni1": {"Vzz_1e21_V_per_m2": 2.36, "asymmetry": 0.36, "isotope": "61Ni", "quadrupole_coupling_size_MHz": 9.23, "highest_NQR_line_MHz": 4.72}, "Ni2": {"Vzz_1e21_V_per_m2": 1.24, "asymmetry": 0.04, "isotope": "61Ni", "quadrupole_coupling_size_MHz": 4.85, "highest_NQR_line_MHz": 2.42}, "Ni3": {"Vzz_1e21_V_per_m2": -1.03, "asymmetry": 0.23, "isotope": "61Ni", "quadrupole_coupling_size_MHz": 4.03, "highest_NQR_line_MHz": 2.03}, "Ga1": {"Vzz_1e21_V_per_m2": 10.6, "asymmetry": 0.29, "Vzz_axis": "at 84° to its shortest bond (to Ni)", "isotope": "69Ga", "quadrupole_coupling_size_MHz": 43.7, "highest_NQR_line_MHz": 22.2}, "Ga2": {"Vzz_1e21_V_per_m2": 3.66, "asymmetry": 0.82, "Vzz_axis": "at 50° to its shortest bond (to Ni)", "isotope": "69Ga", "quadrupole_coupling_size_MHz": 15.2, "highest_NQR_line_MHz": 8.38}, "Ga3": {"Vzz_1e21_V_per_m2": 5.41, "asymmetry": 0.16, "Vzz_axis": "at 89° to its shortest bond (to Ni)", "isotope": "69Ga", "quadrupole_coupling_size_MHz": 22.4, "highest_NQR_line_MHz": 11.2}, "Ga4": {"Vzz_1e21_V_per_m2": -6.7, "asymmetry": 0.1, "Vzz_axis": "at 25° to its shortest bond (to Ni)", "isotope": "69Ga", "quadrupole_coupling_size_MHz": 27.7, "highest_NQR_line_MHz": 13.9}, "Ga5": {"Vzz_1e21_V_per_m2": 4.72, "asymmetry": 0.24, "Vzz_axis": "along c (towards a neighbouring Ni)", "isotope": "69Ga", "quadrupole_coupling_size_MHz": 19.5, "highest_NQR_line_MHz": 9.85}}}, "structure": {"cell": {"a": 3.981, "b": 23.329, "c": 6.337}, "sites": [["Hf", "4a", 0, 0.0204, 0], ["Hf", "4a", 0, 0.3279, 0.0322], ["Ni", "4a", 0, 0.107, 0.7379], ["Ni", "4a", 0, 0.2758, 0.5429], ["Ni", "4a", 0, 0.4512, 0.7804], ["Ga", "4a", 0, 0.0994, 0.3534], ["Ga", "4a", 0, 0.2067, 0.8329], ["Ga", "4a", 0, 0.2116, 0.2462], ["Ga", "4a", 0, 0.379, 0.4998], ["Ga", "4a", 0, 0.4495, 0.1702]], "relaxed_in": "r²SCAN", "starting_structure": "a calculated one from the Alexandria database"}, "ground_state": {"method": "r²SCAN", "program": "our DFT code", "energy_above_hull_meV_per_atom": 27, "magnetic_order": "none"}, "notes_on_the_results": {"notes": ["By Löwdin's projections, Ga1's p orbital along the axis of Vzz holds 0.65 electrons, and the two across it 0.89 each on average; Ga3's p orbital along the axis of Vzz holds 0.71 electrons, and the two across it 0.83 each on average; Ga4's p orbital along the axis of Vzz holds 0.86 electrons, and the two across it 0.71 each on average. These counts move charge from anions to cations, so they compare only between sites with like neighbours, and to about 0.03 electron. In our tests such counts followed large changes of a gradient, but not always those of about 10%.", "The gradient at Ni1, Ni2 and Ni3 is less sure than the known error says. In our repeats of gradients over 0.3 × 10²¹ V/m² that passed our other checks, our DFT code's and VASP's sizes differed by over a quarter at 17 of 48 sites of Ni and 12 of 44 of Ir, against 4% of all others.", "At Hf1, Hf2, Ni1, Ni2 and Ni3, a coarser mesh of k-points may change the gradient by up to a quarter, or by 0.04 × 10²¹ V/m² where it is small.", "Where the asymmetry is near 1, Vzz's sign and axis say little."]}, "run_times": {"this_property": ["Our DFT code, r²SCAN single point with electric field gradients, 2 runs (20 atoms): 40 s (360 k-points) and 1.8 min (864 k-points) on 16 vCPUs (AMD EPYC).", "Our DFT code, r²SCAN single point (20 atoms, 360 k-points): 2.7 min on 16 vCPUs (Intel Xeon).", "Together these used 82 vCPU-minutes."]}}